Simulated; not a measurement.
{"formula": "C14H11NO", "space_group": "P2_1", "property": "effective masses", "method": {"name": "r²SCAN+rVV10 without spin–orbit coupling or phonons, as the bare bands' conductivity masses, averaged over each edge's carriers at 300 K", "program": "The DFT code and BoltzTraP2 26.3.1"}, "notes": ["A carrier's mass is the harmonic mean over directions.", "The distance to the next band is the least at one k-point, among the states within 0.1 eV of the edge.", "Values are capped at 50 mₑ. A heavier mass is only rough, and the interpolation's noise can make it far too light.", "Coordinates of k are in the reciprocal axes of the conventional cell.", "The remaining notes are on the crystal's structure and ground state.", "In a crystal of molecules, the gap in r²SCAN+rVV10 was typically 35 to 45% narrower than by G₀W₀ in our tests."], "values": {"electron_mass_mₑ": 3.8, "electron_masses_by_direction_mₑ": {"along b": 1.5, "along a": 9.0, "along c": "over 50"}, "electron_density_of_states_mass_mₑ": 4.7, "effective_density_of_conduction_states_at_300_K_per_cm3": 2.6e+20, "conduction_bottom_at": "Γ", "distance_to_the_next_conduction_band_eV": 0.22, "hole_mass_mₑ": 3.2, "hole_masses_by_direction_mₑ": {"along b": 1.6, "along c": 3.5, "along a": "over 50"}, "hole_density_of_states_mass_mₑ": 5.3, "effective_density_of_valence_states_at_300_K_per_cm3": 3.1e+20, "valence_top_at": "zone-boundary point k = (0.5, 0, −0.5)", "distance_to_the_next_valence_band_eV": 0.15}, "structure": {"cell": {"a": 5.377, "b": 8.282, "c": 11.838, "beta": 91.01}, "sites": [["C", "2a", 0.0325, 0, 0.1655], ["C", "2a", 0.0196, 0.2108, 0.8488], ["C", "2a", 0.0636, 0.5511, 0.1748], ["C", "2a", 0.0739, 0.4797, 0.4206], ["C", "2a", 0.0918, 0.459, 0.5367], ["C", "2a", 0.1177, 0.8455, 0.1872], ["C", "2a", 0.1961, 0.5218, 0.8918], ["C", "2a", 0.242, 0.4405, 0.2266], ["C", "2a", 0.2457, 0.2337, 0.9079], ["C", "2a", 0.2555, 0.4159, 0.3502], ["C", "2a", 0.2902, 0.3728, 0.584], ["C", "2a", 0.3327, 0.3868, 0.929], ["C", "2a", 0.453, 0.3288, 0.3982], ["C", "2a", 0.4698, 0.3068, 0.5145], ["H", "2a", 0.0491, 0.011, 0.4099], ["H", "2a", 0.0811, 0.0474, 0.6153], ["H", "2a", 0.139, 0.1043, 0.1933], ["H", "2a", 0.181, 0.7549, 0.8836], ["H", "2a", 0.2918, 0.8273, 0.233], ["H", "2a", 0.3031, 0.3566, 0.6749], ["H", "2a", 0.3525, 0.1304, 0.937], ["H", "2a", 0.4056, 0.4047, 0.1798], ["H", "2a", 0.3764, 0.738, 0.4498], ["H", "2a", 0.4051, 0.7787, 0.6558], ["H", "2a", 0.5084, 0.4048, 0.9733], ["O", "2a", 0.293, 0.667, 0.9131], ["N", "2a", 0.0075, 0.906, 0.8345]], "relaxed_in": "r²SCAN+rVV10", "starting_structure": "a measured one from the Crystallography Open Database"}, "ground_state": {"method": "r²SCAN+rVV10", "program": "dft", "energy_above_hull_meV_per_atom": 241, "magnetic_order": "none"}, "notes_on_the_results": {"notes": ["Electrons, whose edge lies at Γ: 1.47 mₑ along b, 9.02 along a and 380 along c, with a harmonic mean of 3.78. Their density-of-states mass, with all bands and valleys, is 4.71 mₑ. At the edge's own wavevector, the next band lies 0.31 eV higher. Among the states within 0.1 eV of the edge, that vertical distance falls to about 0.22 eV.", "Holes, whose edge lies at the zone-boundary point k = (0.5, 0, −0.5): 1.56 mₑ along b, 3.55 along c and 180 along a, with a harmonic mean of 3.23. Their density-of-states mass, with all bands and valleys, is 5.34 mₑ. At the edge's own wavevector, the next band lies 0.37 eV lower. Among the states within 0.1 eV of the edge, that vertical distance falls to about 0.15 eV."], "on_the_method": {"known_error": "We have no test on crystals of molecules or on bands as narrow as its electrons' and holes', whose masses depend strongly on the functional, and whose real carriers often hop as small polarons."}}, "run_times": {"this_property": ["r²SCAN+rVV10 single point with band energies, 6 runs (54 atoms, 24 k-points): from 7 s (bands at 1 k-point) to 50 s (bands at 320 k-points) on 16 vCPUs, summing to 3.6 min.", "BoltzTraP2, band interpolation and Boltzmann transport (54 atoms, 6 bands, 478 irreducible k-points): 3 s on 4 vCPUs (Intel Xeon).", "Together these used 59 vCPU-minutes."]}}